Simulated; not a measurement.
{"formula": "TaAl2", "space_group": "Pnma", "property": "plasma frequency and Fermi velocity", "method": {"name": "r²SCAN", "program": "The DFT code and BoltzTraP2 26.3.1", "known_error": "In our tests on 28 metals, its plasma frequencies missed the measured ones by 13% in the median and were mostly too high, most of all in the magnets Fe and FeSn, at 1.7 and 2.6 times the measured."}, "notes": ["BoltzTraP2 interpolated the bands from 486 irreducible k-points. The sums over the Fermi surface are at 300 K, without spin–orbit coupling. The plasma frequency is Drude's, unscreened. All electrons are taken to have one mean free path λ, which isn't calculated. Correlations that make electrons heavier are left out."], "structure": {"cell": {"a": 5.672, "b": 3.827, "c": 8.848}, "sites": [["Ta", "4c", 0.1213, 0.25, 0.1033], ["Al", "4c", 0.1214, 0.25, 0.431], ["Al", "4c", 0.143, 0.25, 0.7635]], "relaxed_in": "r²SCAN", "starting_structure": "a calculated one from the Alexandria database"}, "values": {"plasma_frequency_eV": 3.94, "rms_fermi_velocity_1e5_m_per_s": 4.86, "resistivity_times_mean_free_path_1e-16_ohm_m2": 16.4, "lowest_plasma_frequency_eV": 3.38, "highest_plasma_frequency_eV": 4.33, "resistivity_times_mean_free_path_along_best_axis_1e-16_ohm_m2": 13.7, "resistivity_times_mean_free_path_along_worst_axis_1e-16_ohm_m2": 21.5}, "ground_state": {"method": "r²SCAN", "program": "dft", "energy_above_hull_meV_per_atom": 40, "magnetic_order": "none"}, "notes_on_the_results": {"notes": ["The plasma frequency is 4.33 eV along b, 4.04 along a and 3.38 along c, with a root mean square of 3.94. On their own k-mesh, these sums have 0.40 states per eV and atom at the Fermi level.", "The resistivity times λ is 13.7 × 10⁻¹⁶ Ω m² along b, 15.8 along a and 21.5 along c, with a harmonic mean of 16.4."]}, "run_times": {"this_property": ["r²SCAN single point with band energies, 5 runs (12 atoms, 240 k-points): from 7 s (bands at 84 k-points) to 14 s (bands at 486 k-points) on 16 vCPUs (AMD EPYC), summing to 53 s.", "BoltzTraP2, band interpolation and Boltzmann transport, 3 runs (12 atoms): from 5 s (7 bands, 84 irreducible k-points) to 7 s (8 bands, 486 irreducible k-points) on 4 vCPUs (AMD EPYC), summing to 18 s.", "Together these used 15 vCPU-minutes."]}}